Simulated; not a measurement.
{"formula": "CaZrO3", "space_group": "Pm-3m", "property": "relaxed structure and ground state", "method": {"name": "r²SCAN0", "program": "dft", "in_general": "The crystal is relaxed with density functional theory in a plane-wave PAW code, using r²SCAN0, a hybrid of r²SCAN with a quarter of exact exchange, with spin. DFT starts from a learned potential's guess (PET-MAD or PET-OMat) where that lies near the starting structure, and from the starting structure too where the guess goes far. A few collinear magnetic orders are tried wherever a moment survives, and the relaxation keeps the starting symmetry unless such an order lowers it. All this is at 0 K, for perfectly ordered crystals, without zero-point energy, spin–orbit coupling, a Hubbard U or long-range dispersion forces. Here r²SCAN relaxes each crystal first and searches its magnetic orders. r²SCAN0 then relaxes it again on a coarser k-mesh, and its energy is corrected to the usual mesh by the change that r²SCAN shows between the two. In HSE06, where we tested it, that leaves an error of about 2 meV per atom in an insulator, and up to 20 in a metal. Where both functionals give a crystal no moments and a gap of over 0.15 eV, and r²SCAN shows that the coarser mesh displaces its structure, that is corrected in the same way."}, "values": {"volume_Å3_per_atom": 13.69, "density_g_per_cm3": 4.35, "formation_energy_eV_per_atom": -3.451, "band_gap_eV": 6.09, "least_direct_gap_eV": 6.52, "magnetic_order": "none"}, "structure": {"cell": {"a": 4.091}, "sites": [["Ca", "1a", 0, 0, 0], ["Zr", "1b", 0.5, 0.5, 0.5], ["O", "3c", 0, 0.5, 0.5]], "relaxed_in": "r²SCAN0", "starting_structure": "a calculated one from the Materials Project", "before_relaxation": {"space_group": "Pm-3m", "cell": {"a": 4.137}, "sites": [["Ca", "1a", 0, 0, 0], ["Zr", "1b", 0.5, 0.5, 0.5], ["O", "3c", 0, 0.5, 0.5]]}}, "notes_on_the_results": {"notes": ["Relaxed CaZrO₃: space group Pm-3m, 5 atoms in the primitive cell, 13.69 Å³ per atom, 4.35 g/cm³", "Neighbours: Ca has 12 O at 2.89 Å [CaO₁₂ cuboctahedron]. Zr has 6 O at 2.05 Å [ZrO₆ octahedron]. O has 2 Zr at 2.05 Å (180° apart) and 4 Ca at 2.89 Å. The shortest Ca–Zr distance is 3.54 Å.", "Formation energy: −3.451 eV per atom, from fcc Ca (space group Fm-3m), ω-Zr (space group P6/mmm; r²SCAN0 puts this form 18 meV per atom lower than hcp Zr) and O₂ molecules.", "Magnetism: no moments.", "r²SCAN had relaxed the crystal to 13.90 Å³ per atom.", "Band gap (r²SCAN0): 6.09 eV, indirect, from R to Γ. The least direct gap is 6.52 eV, at Γ. On this structure r²SCAN's gap is 3.93 eV, and its least direct gap is 4.24 eV."], "on_the_method": {"caveats": ["At room temperature the crystal is orthorhombic, so a measurement may be of that form and not of this one."]}}, "run_times": {"this_calculation": ["The learned potential PET-MAD, first guess at the structure, which DFT may not use (5 atoms): 21 s on 4 vCPUs (AMD EPYC).", "r²SCAN single point, 4 runs (5 atoms): from 4 s (54 k-points) to 7 s (128 k-points, spin-polarised) on 4 vCPUs (Intel Xeon), summing to 21 s.", "r²SCAN relaxation (5 atoms, 128 k-points, 4 steps): 10 s on 4 vCPUs (Intel Xeon).", "r²SCAN0 relaxation (5 atoms, 54 k-points, 4 steps): 8 s on 16 vCPUs (AMD EPYC).", "r²SCAN single point with band energies, 2 runs (5 atoms, 128 k-points): 5 s (bands at 4 k-points) and 7 s (bands at 49 k-points) on 4 vCPUs (Intel Xeon).", "r²SCAN0 single point with band energies (5 atoms, 5×5×5 k-mesh, bands at 1 k-point): 23 s on 16 vCPUs (Intel Xeon).", "Together these used 13 vCPU-minutes."]}}